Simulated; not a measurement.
{"formula": "La2Cu2As3O", "space_group": "P2_1/m", "property": "electric field gradients and quadrupole couplings", "method": {"name": "r²SCAN", "program": "dft", "known_error": "In our tests on 74 crystals, 83 quadrupole couplings of various elements lay typically 10% from the measured ones, and within 25% four times in five, though small ones can be far off."}, "notes": ["The gradients are for atoms at rest. Vzz is the tensor's principal value of largest size. A coupling is the size of eQVzz/h, for the isotope's tabulated quadrupole moment Q (Stone, IAEA, INDC(NDS)-0833, 2021). A site's number counts its element's sites in the structure's order.", "The remaining notes are on the crystal's structure and ground state.", "r²SCAN binds monovalent Cu in oxides too weakly against divalent Cu and the metal, by about 0.1 eV for each Cu atom in our test against measurement. So it makes Cu₂O unstable against CuO and Cu, though the real one is stable."], "caution": "Some of these results are doubtful; see the notes after them.", "structure": {"cell": {"a": 4.07, "b": 4.034, "c": 19.094, "beta": 90.71}, "sites": [["La", "2e", 0.2306, 0.25, 0.1324], ["La", "2e", 0.2537, 0.25, 0.5647], ["Cu", "2e", 0.7351, 0.25, 0.2717], ["Cu", "2e", 0.7608, 0.25, 0.7289], ["As", "2e", 0.2397, 0.25, 0.3408], ["As", "2e", 0.2656, 0.25, 0.8067], ["As", "2e", 0.6957, 0.25, 0.0022], ["O", "2e", 0.75, 0.25, 0.5003]], "relaxed_in": "r²SCAN", "starting_structure": "a guess, made by putting other elements into another crystal's structure, and relaxing or resizing it with learned potentials"}, "values": {"sites": {"La1": {"Vzz_1e21_V_per_m2": -2.24, "asymmetry": 0.83, "isotope": "139La", "quadrupole_coupling_size_MHz": 11.2, "highest_NQR_line_MHz": 2.21}, "La2": {"Vzz_1e21_V_per_m2": 6.33, "asymmetry": 0.02, "isotope": "139La", "quadrupole_coupling_size_MHz": 31.6, "highest_NQR_line_MHz": 6.76}, "Cu1": {"Vzz_1e21_V_per_m2": 0.89, "asymmetry": 0.2, "Vzz_axis": "at 53° to its shortest bond (to As)", "isotope": "63Cu", "quadrupole_coupling_size_MHz": 4.74, "highest_NQR_line_MHz": 2.38}, "Cu2": {"Vzz_1e21_V_per_m2": 1.11, "asymmetry": 0.23, "Vzz_axis": "along c", "isotope": "63Cu", "quadrupole_coupling_size_MHz": 5.93, "highest_NQR_line_MHz": 2.99}, "As1": {"Vzz_1e21_V_per_m2": -2.69, "asymmetry": 0.68, "isotope": "75As", "quadrupole_coupling_size_MHz": 20.2, "highest_NQR_line_MHz": 10.9}, "As2": {"Vzz_1e21_V_per_m2": -1.01, "asymmetry": 0.45, "isotope": "75As", "quadrupole_coupling_size_MHz": 7.57, "highest_NQR_line_MHz": 3.91}, "As3": {"Vzz_1e21_V_per_m2": -31.2, "asymmetry": 0.35, "isotope": "75As", "quadrupole_coupling_size_MHz": 235, "highest_NQR_line_MHz": 120}, "O": {"Vzz_1e21_V_per_m2": 1.01, "asymmetry": 0.07, "isotope": "17O", "quadrupole_coupling_size_MHz": 0.626, "highest_NQR_line_MHz": 0.188}}}, "ground_state": {"method": "r²SCAN", "program": "dft", "energy_above_hull_meV_per_atom": 7, "magnetic_order": "none"}, "notes_on_the_results": {"notes": ["At Cu1, a coarser mesh of k-points changes the gradient by 6%.", "At Cu2, a coarser mesh of k-points changes the gradient by 8%.", "By Löwdin's projections, Cu1's d orbitals hold 9.71 electrons, and dxy + dx²−y² − (dxz + dyz)/2 − dz² is +0.02, with z along the axis of Vzz; Cu2's d orbitals hold 9.71 electrons, and dxy + dx²−y² − (dxz + dyz)/2 − dz² is +0.02, with z along the axis of Vzz. These counts move charge from anions to cations, so they compare only between sites with like neighbours, and to about 0.03 electron. A positive imbalance makes Vzz more positive, but uneven p orbitals, which aren't counted, often outweigh it.", "At La1, La2, As1, As2, As3 and O, a coarser mesh of k-points may change the gradient by up to a quarter, or by 0.04 × 10²¹ V/m² where it is small.", "Where the asymmetry is near 1, Vzz's sign and axis say little."]}, "run_times": {"this_property": ["r²SCAN single point with electric field gradients, 2 runs (16 atoms): 19 s (288 k-points) and 47 s (640 k-points) on 16 vCPUs (AMD EPYC).", "r²SCAN single point (16 atoms, 288 k-points): 38 s on 16 vCPUs (AMD EPYC).", "Together these used 28 vCPU-minutes."]}}